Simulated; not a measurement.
{"step": "MoO2I2* + Al* → MoO2I* + AlI*", "face": "Mo(110)", "about": "Part of a network of reactions for the thermal atomic layer deposition of Mo on itself. The slab was cut from the crystal at rev-vdW-DF2's lattice (a = 3.149 Å), and is 6.7 Å thick, with its lowest 50% of atoms held. In rev-vdW-DF2's tests of this slab with Cl, CO and an adatom, a finer k-mesh than the energies' moved an energy of adsorption by up to 0.03 eV (1.5%), a wider cell (where the site was the same) by 0.02 eV (0.8%), and more held layers by 0.02 eV (0.9%), where the percentages are of those energies' mean size. ", "method": "Plane-wave PAW DFT in our DFT code. rev-vdW-DF2 made the structures and vibrations, from starts that learned potentials proposed, and r²SCAN+rVV10, optB88-vdW and RPBE are single points on those structures. optB88-vdW is close kin to rev-vdW-DF2, so their agreement shows little, and RPBE has no dispersion, so it binds large fragments too weakly. A star marks what is adsorbed. Each fragment is alone in its cell on a clean face, where a film that grows is crowded and rough. Energies are electronic, with no zero-point energy unless they say so. The slab is Mo64, with its lowest 32 atoms held, in a cell of 1.12 nm² by 25 Å, with a dipole correction. Its k-mesh is 2×2 shifted for structures and 3×3 for energies, which are extrapolated from a Gaussian smearing of 0.2 eV. Each energy had a search for lower electronic states. rev-vdW-DF2's also tested for a magnet, and the other methods have spin only where it found one. Wavenumbers are with the slab held still, so by the reduced mass the stretch of a bond to one of its atoms is too low, by up to about half where that atom is much the lighter. Reactants and products are each at their lowest found, and apart, from runs that aren't among those timed here. For a metal complex that any cycle doses, a whole silane, H2, O2, O3 and N2O, that is only among the forms in which it lands from the gas. Atoms count as bonded within 1.22 times the sum of their covalent radii plus 0.1 Å, and hollows of different stacking aren't told apart.", "search": "The learned potential PET-MAD began 36 scans and 80 guesses with the bonds half made, and refined the lowest, which it also tried at 24 other places. Another learned potential climbed from 32 copies of the lowest tops. DFT tried 3 of the lowest paths, and a lower one may exist. Moves between sites and conformers are taken to be faster than the step. One calculator jumped between all these structures, which is the likely cause of any warning on its trajectory's energy.", "known_errors": ["Against 15 barriers of small molecules on Ru, Rh, Ir and NiAl, derived from measurements (three are those of functionals that match molecular beams, one of them RPBE), the mean absolute error was 0.41 eV (46% of the mean size) in rev-vdW-DF2, 0.50 (55%) in r²SCAN+rVV10, 0.35 (39%) in optB88-vdW and 0.16 (18%) in RPBE. On average rev-vdW-DF2 put the 7 from the gas 0.56 eV (77%) too low, the 5 splittings on the surface 0.29 eV (31%) too low and the 3 recombinations 0.28 eV (22%) too high. In rev-vdW-DF2, 29 differences between them of over 0.2 eV (0.87 on average) were 58% off, and 86% had the right sign. So rev-vdW-DF2 missed our pass mark (0.2 eV and 25%, with differences under 50% off and 85% right in sign). RPBE met it. Trends between faces are barely tested. No measured case had a halogen, a precursor or a large ligand, or was on Mo or a silicide.", "In all 26 whole reactions that were checked against tabulated enthalpies (of metal halides, carbonyls and RuO₄), all four methods put the way from the gaseous precursor to the film too far uphill, by a mean 1.6 to 1.9 eV a molecule (47% to 57% of the mean size). Their spread doesn't show this error, and how it's shared among the steps is unknown.", "A random 162 steps were searched again on PET-MAD alone, about three times as hard and from another seed. In rev-vdW-DF2 its top was over 0.1 eV lower (about 14% of a typical barrier) in 24, and that much higher in 11. Only 10 of the lower ones were converged saddles that lead to the products, and those were at most 0.5 eV lower.", "As a test of the program alone, VASP made r²SCAN+rVV10 single points on the same structures for 1099 steps of smaller fragments without spin. Its barriers differed from our DFT code's by a mean 0.004 eV (0.6% of their mean size), and by at most 0.03."], "outcome": "The top is a saddle that was converged on DFT's forces, with a negative curvature along its mode. DFT relaxations from its two sides gave the structures before and after it. Those could stop at 0.05 eV/Å, so either may be a shelf and no true minimum.", "top_above_the_reactants_eV": {"rev-vdW-DF2": 0.72, "r²SCAN+rVV10": 0.82, "optB88-vdW": 0.71, "RPBE": 0.7, "range": "0.12 eV, 16% of their mean size (0.11 eV without RPBE)"}, "reaction_energy_eV": {"rev-vdW-DF2": 0.11, "r²SCAN+rVV10": 0.23, "optB88-vdW": 0.11, "RPBE": 0.09, "range": "0.14 eV, 104% of their mean size (0.12 eV without RPBE)", "signs": "agree"}, "rates": {"about": "By transition-state theory, at kT/h over the highest in free energy of the top and the two sides, with no tunnelling, diffusion or count of equivalent paths. Where two fragments meet, a constant is per site, and is to be multiplied by both coverages. The adsorbate's atoms vibrate harmonically on a rigid slab, with imaginary modes and those under 50 cm⁻¹ raised to that, which understates the entropy of what is loosely bound.", "°C": [200, 300, 400], "forward": {"rev-vdW-DF2_zero_point_change_to_the_top_eV": -0.02, "rev-vdW-DF2_prefactor_over_the_top_at_300_°C_per_s": "4.1e+12", "log10_rate_constant_per_s": {"rev-vdW-DF2": [5.1, 6.5, 7.4], "r²SCAN+rVV10": [4.1, 5.6, 6.7], "optB88-vdW": [5.2, 6.6, 7.5], "RPBE": [5.3, 6.6, 7.5], "range": [1.2, 1.0, 0.8], "range_without_RPBE": [1.1, 1.0, 0.8]}}, "backward": {"rev-vdW-DF2_zero_point_change_to_the_top_eV": -0.01, "rev-vdW-DF2_prefactor_over_the_top_at_300_°C_per_s": "1.7e+12", "log10_rate_constant_per_s": {"rev-vdW-DF2": [5.8, 7.0, 7.8], "r²SCAN+rVV10": [6.0, 7.1, 7.9], "optB88-vdW": [5.9, 7.0, 7.8], "RPBE": [5.8, 6.9, 7.7], "range": [0.2, 0.2, 0.2], "range_without_RPBE": [0.2, 0.1, 0.1]}}}, "in_rev-vdW-DF2": {"apart": {"MoO2I2*": "Mo to 4 Mo; I to 4 Mo (×2); O to 3 Mo (×2)", "Al*": "Al to 4 Mo", "AlI*": "Al to 3 Mo; I to 3 Mo", "MoO2I*": "Mo to 4 Mo; I to 3 Mo; O to 3 Mo (×2)"}, "along_the_path": {"before": {"eV_against_the_top_on_the_structures_mesh": -0.7, "parting_Mo1–I3_Å": 2.86, "forming_I3–Al6_Å": 5.21, "bonded": "Mo to 4 Mo; I to 3 Mo (×2); O to 3 Mo (×2); Al to 4 Mo"}, "top": {"eV_against_the_top_on_the_structures_mesh": 0.0, "parting_Mo1–I3_Å": 4.5, "forming_I3–Al6_Å": 2.89, "bonded": "Mo to 4 Mo; I to 3 Mo; I to 2 Mo; O to 3 Mo (×2); Al to 4 Mo"}, "after": {"eV_against_the_top_on_the_structures_mesh": -0.06, "parting_Mo1–I3_Å": 5.09, "forming_I3–Al6_Å": 2.96, "bonded": "Mo to 4 Mo; I to 3 Mo (×2); O to 3 Mo (×2); Al to 4 Mo"}}, "at_the_top": {"bonds_to_the_slab_Å": {"Mo1–Mo(s)": [2.46, 2.49, 2.76, 2.95], "I2–Mo(s)": [2.91, 2.91, 3.24], "I3–Mo(s)": [2.86, 2.94], "O4–Mo(s)": [2.1, 2.12, 2.29], "O5–Mo(s)": [2.11, 2.12, 2.15], "Al6–Mo(s)": [2.53, 2.72, 2.78, 3.15]}, "own_bonds_Å": {"Mo1–I2": 2.9, "Mo1–O4": 2.11, "Mo1–O5": 2.19, "I3–Al6": 2.89}, "bader_charge_e": -1.94, "bader_charges_e": {"Mo1": 0.63, "I2": -0.41, "I3": -0.5, "O4": -1.11, "O5": -1.09, "Al6": 0.55}, "work_function_eV": {"clean": 4.84, "with_it": 4.17}, "d_band_centre_of_the_bonded_atoms_when_clean_eV": -0.21, "largest_move_of_a_slab_atom_Å": 0.15, "wavenumbers_cm-1": "18i 34 59 67 91 99 123 143 145 187 213 271 302 313 333 358 430 468", "structure_Å": "Mo1 0.00 0.00 1.86; I2 2.82 0.02 2.53; I3 1.26 4.26 2.58; O4 -2.06 -0.22 1.47; O5 0.29 -2.12 1.39; Al6 3.91 5.27 2.00; Mo(s) 0.80 1.41 0.00; Mo(s) 1.76 -1.22 0.11; Mo(s) -1.94 1.40 0.14; Mo(s) -1.00 -1.24 -0.05; Mo(s) 3.54 1.36 0.04; Mo(s) 4.52 -1.21 0.06; Mo(s) -0.10 3.98 0.08; Mo(s) 2.66 3.88 0.02; Mo(s) -3.69 -1.08 0.11; Mo(s) -0.03 -3.75 0.09; Mo(s) 1.78 6.55 0.07; Mo(s) 5.42 3.95 0.08; Mo(s) 4.51 6.58 -0.07"}}, "notes_on_the_results": {"doubts": ["MoO2I* is 0.47 eV higher in rev-vdW-DF2 in the lowest pose found with no bond past the usual limit."]}, "run_times": ["a search for a fragment's poses with the learned potential PET-MAD (69 atoms): 658 s on 16 vCPUs (AMD EPYC).", "a search for a step's saddles with the learned potential PET-MAD (70 atoms): 1,171 s on 16 vCPUs (AMD EPYC).", "rev-vdW-DF2 search for a saddle and its ends in our DFT code, with the learned potential PET-MAD choosing the steps, 2 runs (70 atoms): 537 to 2,548 s each on 16 vCPUs (AMD EPYC, Intel Xeon).", "rev-vdW-DF2 relaxation of a slab in our DFT code (64 atoms): 29 s on 16 vCPUs (AMD EPYC).", "rev-vdW-DF2 single point on a slab in our DFT code, with a search for lower electronic states, 3 runs (64 to 70 atoms): 20 to 979 s each on 16 vCPUs (AMD EPYC, Intel Xeon).", "r²SCAN+rVV10 single point on a slab in our DFT code, with a search for lower electronic states, 2 runs (64 to 70 atoms): 166 to 169 s each on 16 vCPUs (AMD EPYC).", "optB88-vdW single point on a slab in our DFT code, with a search for lower electronic states, 2 runs (64 to 70 atoms): 41 to 61 s each on 16 vCPUs (AMD EPYC).", "RPBE single point on a slab in our DFT code, with a search for lower electronic states, 2 runs (64 to 70 atoms): 45 to 56 s each on 16 vCPUs (AMD EPYC, Intel Xeon).", "searches for saddles and their ends with a learned potential, and not DFT (70 atoms): 25 s on one shared H100.", "rev-vdW-DF2 force constants of an adsorbate by finite differences in our DFT code (70 atoms): 645 s on 16 vCPUs (Intel Xeon)."]}